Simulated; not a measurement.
{"formula": "FePt5Cu2", "space_group": "I4/mmm", "property": "band gap", "method": {"name": "HSE06, without phonons or spin–orbit coupling", "program": "dft", "known_error": "In our tests HSE06 closed several narrow gaps, of up to 0.3 eV, and an optical one of 0.75 eV. A zero can also be false where the real crystal has a lower symmetry."}, "notes": ["The remaining notes are on the crystal's structure and ground state.", "r²SCAN puts the magnetic metals Cr, Fe and Co too low in energy beside many of their compounds, so one that has been made can seem unstable, most of all where that element is among its competing phases.", "r²SCAN can give a metal moments that are too large, or that the real one lacks, and can choose the wrong order."], "structure": {"cell": {"a": 3.922, "c": 14.638}, "sites": [["Fe", "2a", 0, 0, 0], ["Pt", "2b", 0, 0, 0.5], ["Pt", "8g", 0, 0.5, 0.1288], ["Cu", "4e", 0, 0, 0.2504]], "relaxed_in": "r²SCAN", "starting_structure": "a calculated one from the Alexandria database"}, "values": {"band_gap_eV": 0.0}, "ground_state": {"method": "r²SCAN", "program": "dft", "energy_above_hull_meV_per_atom": 11, "band_gap_eV": 0.0, "band_gap_with_spin_orbit_eV": 0.0, "magnetic_order": "ferromagnetic"}, "notes_on_the_results": {"notes": ["Neither spin has a gap at the Fermi level in HSE06."]}, "run_times": {"this_property": ["HSE06 single point with band energies (8 atoms, 147 k-points, bands at 9 k-points, spin-polarised): 43 s on 16 vCPUs (AMD EPYC).", "HSE06 single point (8 atoms, 147 k-points, spin-polarised): 21 s on 16 vCPUs (AMD EPYC).", "Together these used 17 vCPU-minutes."]}}